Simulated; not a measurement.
{"formula": "Na10SrSn12", "space_group": "I-43m", "property": "refractive index and optical absorption", "method": {"name": "r²SCAN by independent particles, moved to HSE06's gap, without excitons, local fields, phonons or spin–orbit coupling", "program": "dft", "known_error": "In our tests on 54 crystals with direct gaps over 1.2 eV, it missed the refractive index measured below the gap by 3% on average, while Abbe numbers were about a quarter too high, and absorption near the edge was often only half the measured."}, "notes": ["The onsets share the error of HSE06's gap. In our tests on 150 semiconductors to which it gave 1 to 4 eV, HSE06 missed the measured gap by 0.3 eV on average, and was up to about 1 eV too narrow in ionic ones.", "Coordinates of k are in the reciprocal axes of the conventional cell."], "caution": "Some of these results are doubtful; see the notes after them.", "values": {"refractive_index_at_long_wavelengths": 3.84, "electronic_permittivity": 14.8, "refractive_index_at_589_nm": 4.91, "abbe_number": null, "onset_of_direct_absorption_at_1_per_μm_eV": 1.05, "onset_above_band_gap_eV": 0.03, "onset_of_direct_absorption_at_10_per_μm_eV": 1.33, "direct_absorption_at_589_nm_per_μm": 44, "efficiency_of_an_ideal_solar_cell_0.5_μm_thick_by_direct_absorption_percent": 30.5}, "structure": {"cell": {"a": 11.261}, "sites": [["Na", "8c", 0.1941, 0.1941, 0.1941], ["Na", "12d", 0.25, 0.5, 0], ["Sr", "2a", 0, 0, 0], ["Sn", "24g", 0.0917, 0.0917, 0.7202]], "relaxed_in": "r²SCAN", "starting_structure": "a measured one from the Crystallography Open Database"}, "ground_state": {"method": "r²SCAN", "program": "dft", "energy_above_hull_meV_per_atom": 0, "magnetic_order": "none"}, "notes_on_the_results": {"notes": ["Every transition is moved up by 0.09 eV, which makes the least direct gap 1.04 eV, as in HSE06. The band gap in HSE06 is 1.02 eV, and without phonons nothing is absorbed between the two.", "The transition across r²SCAN's least direct gap, at a point near k = (0.5, 0.5, 0.11), is weak: its Kane energy 2|p|²/m is 0.22 eV, as a mean over polarisations. The first transition at that point whose mean Kane energy is 1 eV or more lies 0.85 eV higher.", "Up to 8 eV, the mean ε₂, smoothed, has a peak of 25 at 2.4 eV.", "Light of 589 nm lies above the direct gap, so the index there is the real part of a complex one, which we haven't tested and which can change fast with the wavelength. The index doesn't rise from 656 nm to 486, where it is 4.81 and 3.71, so it has no Abbe number.", "Sunlight (AM1.5G) offers 47.0 mA/cm² above the band gap of 1.02 eV, of which a film 500 nm thick on a mirror, with no reflection at its front, absorbs 45.3. With only the radiative loss of a perfect absorber with that gap, a film's efficiency would be 30.5%.", "The remaining notes are on the crystal's structure and ground state.", "At its size, the gap in r²SCAN is typically 20 to 40% too narrow, by our tests, and can be under half the real one."]}, "run_times": {"this_property": ["HSE06 single point with band energies (23 atoms, 3×3×3 k-mesh, bands at 5 k-points): 74 s on 32 vCPUs (AMD EPYC).", "r²SCAN single point with independent-particle optics, 2 runs (23 atoms, 4×4×4 k-mesh): 64 s (1 k-point for the optics, 42 empty bands) and 15 min (129 empty bands) on 4 vCPUs (AMD EPYC).", "Together these used 1.8 vCPU-hours."]}}